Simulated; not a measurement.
{"formula": "TiFeGa", "space_group": "P-62m", "property": "magnetic ground state among collinear orders", "method": {"name": "r²SCAN", "program": "dft", "known_error": "On metals of V to Ni other than oxides and halides in our tests, it told rightly whether a magnet has a net moment or is an antiferromagnet in 82 of 96, made strong magnets' net moments 14% too large on average, and gave moments to 13 of 22 that have no magnetic order. Its competing phases and elements may have used any of our builds. Put on one zero, their energies agreed within 0.13 meV per atom in nine of ten, but about one magnetic run in fifty ended in another state."}, "notes": ["The moments are spins alone, and a site's is that within a sphere whose radius is about 0.4 of its atom's shortest bond.", "A label such as Fe1 counts that element's sites, in the structure's order.", "r²SCAN puts the magnetic metals Cr, Fe and Co too low in energy beside many of their compounds, so one that has been made can seem unstable, most of all where that element is among its competing phases.", "Plain r²SCAN's moments in the antiferromagnetic metals that we tested were about right where the measured ones are large, but 1 to 2 μB too high where those are about 2 μB or less. Plain r²SCAN also gives moments, small or large, to many metals that have no magnetic order."], "caution": "Some of these results are doubtful; see the notes after them.", "values": {"magnetic_order": "antiferromagnetic", "kind_of_order_is_decided_in_this_method": false, "net_moment_μB_per_formula_unit": 0.0, "site_moments_μB": {"Ti": [0.84, -0.84, 0.16, -0.16], "Fe1": [2.32, -2.32], "Fe2": [2.46, -2.46]}, "list_of_orders": [{"order": "spins opposed in none of the Fe1–Fe1 pairs at 2.82 Å, all of the Fe2–Fe2 pairs at 4.16 Å and half of the Fe1–Fe2 pairs at 4.39 Å", "energy_meV_per_magnetic_atom": -70}, {"order": "the ground state's order (spins opposed in none of the Fe1–Fe1 pairs at 2.82 Å, 2/3 of the Fe2–Fe2 pairs at 4.16 Å and 1/3 of the Fe1–Fe2 pairs at 4.39 Å)", "energy_meV_per_magnetic_atom": -50}, {"order": "spins opposed in none of the Fe1–Fe1 pairs at 2.82 Å, none of the Fe2–Fe2 pairs at 4.16 Å and all of the Fe1–Fe2 pairs at 4.39 Å", "energy_meV_per_magnetic_atom": -21}, {"order": "spins opposed in all of the Fe1–Fe1 pairs at 2.82 Å, none of the Fe2–Fe2 pairs at 4.16 Å and half of the Fe1–Fe2 pairs at 4.39 Å", "energy_meV_per_magnetic_atom": -7.7}, {"order": "parallel spins on Fe1 and Fe2 with Ti opposed", "energy_meV_per_magnetic_atom": 0}]}, "structure": {"cell": {"a": 7.263, "c": 2.779}, "sites": [["Ti", "3f", 0.3646, 0, 0], ["Fe", "1a", 0, 0, 0], ["Fe", "2d", "1/3", "2/3", 0.5], ["Ga", "3g", 0.6993, 0, 0.5]], "relaxed_in": "r²SCAN", "starting_structure": "a calculated one from the Alexandria database"}, "ground_state": {"method": "r²SCAN", "program": "dft", "energy_above_hull_meV_per_atom": 114}, "notes_on_the_results": {"notes": ["By their coarse meshes of k-points, the list's energies can be several meV off.", "The magnetic order is undecided, since the lowest states are too close to rank with confidence. One of them has a net moment of 0.5 μB per formula unit, and the values are for another. Spins are parallel out to 2.78 Å, and opposed in 2/3 of the Fe2–Fe2 pairs at 4.19 Å and in 1/3 of the Fe1–Fe2 pairs at 4.42 Å. The spins form (100) layers 2.1 Å apart, three up and three down.", "This is the lowest state found from 22 collinear starts. The list's distances and energies, per Fe, are from rougher runs with fewer k-points, on one structure close to the final one. With the two compared states relaxed and with the full k-points, this state lies 67 meV per Fe below the state whose large Fe spins are parallel. The order that is lowest in the list ends 2.5 meV per Fe above this one. The list leaves out further states, from −1.7 up.", "In its magnetic order, a distortion strains the crystal by up to 0.4% and shifts atoms by up to 0.06 Å, which is averaged out in the structure that is given."]}}